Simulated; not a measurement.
{"formula": "Ba4Ni3CoS8", "space_group": "Amm2", "property": "magnetic ground state among collinear orders", "method": {"name": "r²SCAN", "program": "dft", "known_error": "On metals of V to Ni other than oxides and halides in our tests, it told rightly whether a magnet has a net moment or is an antiferromagnet in 82 of 96, made strong magnets' net moments 14% too large on average, and gave moments to 13 of 22 that have no magnetic order. Its competing phases and elements may have used any of our builds. Put on one zero, their energies agreed within 0.13 meV per atom in nine of ten, but about one magnetic run in fifty ended in another state."}, "notes": ["The moments are spins alone, and a site's is that within a sphere whose radius is about 0.4 of its atom's shortest bond.", "A label such as Ni1 counts that element's sites, in the structure's order.", "Plain r²SCAN's moments in the antiferromagnetic metals that we tested were about right where the measured ones are large, but 1 to 2 μB too high where those are about 2 μB or less. Plain r²SCAN also gives moments, small or large, to many metals that have no magnetic order.", "Without a U, r²SCAN can turn an insulating sulfide or selenide with moments into a metal, as r²SCAN did GaV₄S₈ in our tests, though most such metals had no gap in HSE06 either."], "caution": "Some of these results are doubtful; see the notes after them.", "structure": {"cell": {"a": 4.514, "b": 9.005, "c": 17.783}, "sites": [["Ba", "2a", 0, 0, 0], ["Ba", "2a", 0, 0, 0.4985], ["Ba", "4e", 0.5, 0.247, 0.1957], ["Ni", "2a", 0, 0, 0.3066], ["Ni", "4e", 0.5, 0.2508, 0.89], ["Co", "2a", 0, 0, 0.8038], ["S", "2a", 0, 0, 0.1769], ["S", "2a", 0, 0, 0.6762], ["S", "2b", 0.5, 0, 0.3479], ["S", "2b", 0.5, 0, 0.8489], ["S", "4d", 0, 0.2492, 0.8488], ["S", "4e", 0.5, 0.2497, 0.5195]], "relaxed_in": "r²SCAN", "starting_structure": "a calculated one from the Alexandria database"}, "values": {"magnetic_order": "antiferromagnetic", "kind_of_order_is_decided_in_this_method": true, "net_moment_μB_per_formula_unit": 0.0, "site_moments_μB": {"Ni1": [1.11, -1.11], "Ni2": [1.16, -1.16], "Co": [2.16, -2.16], "S1": [0.05, -0.05], "S2": [0.07, -0.07], "S6": [0.06, -0.06]}, "list_of_orders": [{"order": "the ground state's order (spins opposed in half of the Ni1–Ni2 pairs at 3.49 Å, half of the Co–Ni2 pairs at 3.51 Å, all of the Ni1–Ni1 pairs at 4.46 Å, all of the Ni2–Ni2 pairs at 4.46 Å, all of the Co–Co pairs at 4.46 Å, all of the Ni2–Ni2 pairs at 4.52 Å and all of the Co–Ni1 pairs at 4.52 Å)", "energy_meV_per_magnetic_atom": -75}, {"order": "spins opposed in half of the Ni1–Ni2 pairs at 3.49 Å, half of the Co–Ni2 pairs at 3.51 Å, all of the Ni1–Ni1 pairs at 4.46 Å, all of the Ni2–Ni2 pairs at 4.46 Å, all of the Co–Co pairs at 4.46 Å, half of the Ni2–Ni2 pairs at 4.52 Å and half of the Co–Ni1 pairs at 4.52 Å", "energy_meV_per_magnetic_atom": -64}, {"order": "spins opposed in half of the Ni1–Ni2 pairs at 3.49 Å, half of the Co–Ni2 pairs at 3.51 Å, all of the Ni1–Ni1 pairs at 4.46 Å, all of the Ni2–Ni2 pairs at 4.46 Å, all of the Co–Co pairs at 4.46 Å, all of the Ni2–Ni2 pairs at 4.52 Å and none of the Co–Ni1 pairs at 4.52 Å", "energy_meV_per_magnetic_atom": -51}, {"order": "Co opposed to Ni (spins opposed in none of the Ni1–Ni2 pairs at 3.49 Å, all of the Co–Ni2 pairs at 3.51 Å, none of the Ni1–Ni1 pairs at 4.46 Å, none of the Ni2–Ni2 pairs at 4.46 Å, none of the Co–Co pairs at 4.46 Å, none of the Ni2–Ni2 pairs at 4.52 Å and all of the Co–Ni1 pairs at 4.52 Å)", "energy_meV_per_magnetic_atom": -29}, {"order": "parallel spins", "energy_meV_per_magnetic_atom": 0}]}, "ground_state": {"method": "r²SCAN", "program": "dft", "energy_above_hull_meV_per_atom": 29}, "notes_on_the_results": {"notes": ["By their coarse meshes of k-points, the list's energies can be several meV off.", "Spins are opposed in half of the Ni1–Ni2 pairs at 3.51 Å and in half of the Co–Ni2 pairs at 3.54 Å. The pairs that S bridges at over 140° are Ni–S–Ni at 4.49 Å (143°) and 4.51 Å (144°), all opposed; Co–S–Ni at 4.50 Å (142°), all opposed; and Co–S–Co at 4.51 Å (141°), all opposed.", "This is the lowest state found from 18 collinear starts. The list's distances and energies, per Ni or Co atom, are from rougher runs with fewer k-points, on the structure to which parallel spins first relaxed. With the two compared states relaxed and with the full k-points, this state lies 65 meV per Ni or Co atom below parallel spins. The list leaves out further states, from −56 up.", "Parallel spins gain 18.0 meV per Ni or Co atom by a distortion that changes the crystal's symmetry, to which an opposed order led, and the comparison allows for that.", "In its magnetic order, a distortion strains the crystal by up to 0.3% and shifts atoms by up to 0.02 Å, which is averaged out in the structure that is given."]}}